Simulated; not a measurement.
{"guest": "Sb", "face": "CoSi(100)", "about": "Sb in place of Si, from the face inwards. That bears on whether it gathers at the face of a growing film of CoSi, or is buried in it. The face was cut from the crystal with a = 4.42 Å, with Co and Si outermost. In r²SCAN+rVV10 a thinner clean slab has a lower magnetic state, which isn't used.", "method": "Plane-wave PAW DFT in VASP 6.6.1, with its usual datasets at 450 eV. rev-vdW-DF2 made the structures, from the proposals of the learned potential PET-MAD. RPBE, BEEF-vdW and r²SCAN+rVV10 are single points on those, with all lengths scaled to each one's own lattice. The face is an ideal one, in a small cell with no other defect, and energies are electronic unless they say otherwise. The slab is Co40Si40, 9.7 Å thick with its lowest 24 atoms held, in a cell of 0.78 nm² by 23.3 Å. Its k-mesh is 3×3 for structures and 4×4 shifted for energies, which are extrapolated from a Gaussian smearing of 0.2 eV, and have a dipole correction. The slab's runs have no spin, and each state was tested for a magnet from one start in rev-vdW-DF2. Against rev-vdW-DF2's, lengths are +0.9% in RPBE, +0.3% in BEEF-vdW, -0.9% in r²SCAN+rVV10. The guest is counted from SbH3 less 3/2 H2, in the gas, and the atom that it replaces from solid Si, which needn't be in equilibrium with this compound.", "search": "One Si atom was replaced in each of 4 of its planes. At each site, PET-MAD relaxed 32 starts up to 1.5 Å off the site, and DFT the lowest one or two that stayed within 2.4 Å of it and left the other atoms on theirs. Any structure in which whole planes of the film had slid was set aside, even if lower, since these values are for the unfaulted film. The guest may be lower between the atoms, on top of the face, or where a neighbour has filled the site, none of which is sought here, and nor is any barrier.", "known_errors": ["Our check against measurements, mostly quoted ones, had only lone atoms in pure metals, with no halogen and only two on a lattice site. It added the interstitials' zero-point energies. For the deepest H's energy against the enthalpy of solution in the bulk, in 14 cases (H), rev-vdW-DF2 was off by a mean 0.11 eV (24% of their mean size), and by 21% in the changes between them, which met our mark. The first figure is 42% in RPBE, 52% in BEEF-vdW and 23% in r²SCAN+rVV10. For the face's state against the deepest, beside the enthalpy of segregation, in 15 cases (C, S, Si and H), rev-vdW-DF2 was off by a mean 0.29 eV (23% of their mean size), and by 56% in the changes between them, which missed our mark. The first figure is 25% in RPBE, 25% in BEEF-vdW and 30% in r²SCAN+rVV10. Those on a lattice site were off by 0.70 eV (50%) and 0.75 eV (79%), against measurements that we had marked beforehand as weak.", "In random samples, the differences between a case's states and tops moved by a mean 0.01 eV (1% of their mean size) and at most 0.10 eV, in 174 cases, with two more k-points each way in rev-vdW-DF2. Lone atoms' formation energies then moved by a mean 0.01 eV (1% of their mean size) and at most 0.14 eV, in 171 cases. The Bader charges' grid wasn't tested.", "Our DFT code, a second code with its own datasets, differed on the energies between states and tops by a mean 0.02 eV (1% of their mean size) and at most 0.14 eV, in 122 cases, and in r²SCAN+rVV10 by a mean 0.02 eV (1% of their mean size) and at most 0.15 eV, in 122 cases. It didn't repeat the formation energies.", "On lattice sites, a larger slab moved those differences in rev-vdW-DF2 by a mean 0.11 eV (13% of their mean size) and at most 0.53 eV, in 18 cases, and the formation energies by a mean 0.09 eV (5% of their mean size) and at most 0.59 eV, in 20 cases.", "Between the atoms, a larger slab moved those differences in rev-vdW-DF2 by a mean 0.08 eV (4% of their mean size) and at most 0.37 eV, in 9 cases, and the formation energies by a mean 0.05 eV (4% of their mean size) and at most 0.20 eV, in 9 cases.", "With three times the starts, on the same potential, 1 of 119 states and 1 of 15 tops were new or over 0.05 eV lower."], "sites": [{"site_under_the_outermost_atoms_Å": 0.0, "the_guest_lies": "in the site", "formation_energy_eV": {"rev-vdW-DF2": -1.57, "RPBE": -1.06, "BEEF-vdW": -1.45, "r²SCAN+rVV10": -1.45, "range": "0.51 eV, 37% of their mean size", "signs": "agree"}, "energy_over_that_at_4.4_Å_eV": {"rev-vdW-DF2": -2.76, "RPBE": -2.73, "BEEF-vdW": -2.79, "r²SCAN+rVV10": -2.99, "range": "0.26 eV, 9% of their mean size", "signs": "agree"}, "in_rev-vdW-DF2": {"move_off_the_site_Å": 0.65, "height_over_the_clean_face's_outermost_atoms_Å": 0.65, "nearest_neighbours_Å": {"Co": [2.52, 2.54, 2.61, 2.75, 2.91], "Si": [2.94, 2.98]}, "bader_charge_e": 0.19, "largest_move_of_a_film_atom_Å": 0.1, "it_and_its_neighbours_Å": "Sb 0.00 0.00 0.65; Co -0.81 -2.28 -0.06; Co -0.79 2.31 -0.05; Co -2.14 0.01 -0.85; Co 2.31 0.03 -0.86; Co 0.12 -0.91 -2.11; Si 1.45 2.19 -0.68; Si 1.44 -2.25 -0.68"}}, {"site_under_the_outermost_atoms_Å": 0.6, "the_guest_lies": "beside or over the vacancy, rather than in it", "formation_energy_eV": {"rev-vdW-DF2": -0.77, "RPBE": -0.31, "BEEF-vdW": -0.62, "r²SCAN+rVV10": -0.67, "range": "0.46 eV, 78% of their mean size", "signs": "agree"}, "energy_over_that_at_4.4_Å_eV": {"rev-vdW-DF2": -1.97, "RPBE": -1.97, "BEEF-vdW": -1.96, "r²SCAN+rVV10": -2.21, "range": "0.25 eV, 12% of their mean size", "signs": "agree"}, "in_rev-vdW-DF2": {"move_off_the_site_Å": 1.65, "height_over_the_clean_face's_outermost_atoms_Å": 1.0, "nearest_neighbours_Å": {"Co": [2.43, 2.54, 2.97], "Si": [2.85, 2.88]}, "bader_charge_e": 0.18, "largest_move_of_a_film_atom_Å": 0.07, "it_and_its_neighbours_Å": "Sb 0.00 0.00 1.00; Co 2.17 0.04 -0.09; Co -2.32 0.02 -0.04; Si -1.50 -2.18 -0.04; Si -1.49 2.23 -0.06; Co 0.76 -2.22 -0.82"}}, {"site_under_the_outermost_atoms_Å": 3.0, "the_guest_lies": "in the site", "formation_energy_eV": {"rev-vdW-DF2": 1.03, "RPBE": 1.51, "BEEF-vdW": 1.19, "r²SCAN+rVV10": 1.36, "range": "0.48 eV, 38% of their mean size", "signs": "agree"}, "energy_over_that_at_4.4_Å_eV": {"rev-vdW-DF2": -0.17, "RPBE": -0.16, "BEEF-vdW": -0.14, "r²SCAN+rVV10": -0.18, "range": "0.04 eV, 25% of their mean size", "signs": "agree"}, "in_rev-vdW-DF2": {"move_off_the_site_Å": 0.1, "height_over_the_clean_face's_outermost_atoms_Å": -2.88, "nearest_neighbours_Å": {"Co": [2.41, 2.44, 2.45, 2.46, 2.48, 2.49, 2.57], "Si": [2.77, 2.82, 2.84, 2.86, 2.86]}, "bader_charge_e": 0.39, "largest_move_of_a_film_atom_Å": 0.3, "it_and_its_neighbours_Å": "Sb 0.00 0.00 -2.88; Co -2.26 0.01 -2.05; Co -0.01 0.99 -0.65; Co -0.92 2.27 -3.01; Co 1.40 -1.36 -4.38; Co 2.35 0.01 -2.10; Co -0.91 -2.31 -3.05; Co 0.07 0.91 -5.28; Si 1.46 -2.23 -2.13; Si 1.42 2.30 -2.08; Si -2.25 0.89 -4.38; Si 2.26 0.85 -4.41; Si -0.82 -1.42 -5.23"}}, {"site_under_the_outermost_atoms_Å": 4.4, "the_guest_lies": "in the site", "formation_energy_eV": {"rev-vdW-DF2": 1.2, "RPBE": 1.67, "BEEF-vdW": 1.34, "r²SCAN+rVV10": 1.54, "range": "0.47 eV, 33% of their mean size", "signs": "agree"}, "in_rev-vdW-DF2": {"move_off_the_site_Å": 0.05, "height_over_the_clean_face's_outermost_atoms_Å": -4.34, "nearest_neighbours_Å": {"Co": [2.43, 2.43, 2.43, 2.44, 2.48, 2.49, 2.5], "Si": [2.81, 2.81, 2.82, 2.83, 2.83, 2.83]}, "bader_charge_e": 0.4, "largest_move_of_a_film_atom_Å": 0.16, "it_and_its_neighbours_Å": "Sb 0.00 0.00 -4.34; Co -2.25 0.05 -5.27; Co 1.39 1.40 -2.92; Co -0.93 -2.25 -4.30; Co 0.05 -0.92 -6.60; Co 0.07 -0.87 -2.02; Co -0.90 2.32 -4.30; Co 2.33 0.06 -5.26; Si 1.45 2.26 -5.18; Si 1.41 -2.27 -5.21; Si -2.25 -0.88 -2.89; Si -0.82 1.46 -2.05; Si -0.87 1.41 -6.64; Si 2.26 -0.84 -2.85"}}], "doubts": ["Some of these results are doubtful; see the notes after them."], "notes_on_the_results": {"doubts": ["The clean slab may be a magnet, as its test with spin gave no usable energy."]}, "run_times": ["rev-vdW-DF2 single points on a crystal at several volumes in VASP, 2 runs (2 to 8 atoms): 395 to 525 s each on 16 vCPUs (AMD EPYC).", "RPBE single points on a crystal at several volumes in VASP, 2 runs (2 to 8 atoms): 23 to 93 s each on 16 vCPUs (AMD EPYC).", "BEEF-vdW single points on a crystal at several volumes in VASP, 2 runs (2 to 8 atoms): 395 to 598 s each on 16 vCPUs (AMD EPYC).", "r²SCAN+rVV10 single points on a crystal at several volumes in VASP, 2 runs (2 to 8 atoms): 354 to 367 s each on 16 vCPUs (AMD EPYC).", "a search with the learned potential PET-MAD, 5 runs (80 atoms): 54 to 114 s each on 16 vCPUs (AMD EPYC).", "rev-vdW-DF2 relaxation of a slab in VASP, with the learned potential PET-MAD choosing the steps, 6 runs (80 atoms): 621 to 1,248 s each on 16 vCPUs (AMD EPYC, Intel Xeon).", "rev-vdW-DF2 single point on a slab in VASP, with Bader's charges by critic2, 5 runs (80 atoms): 684 to 1,016 s each on 16 vCPUs (AMD EPYC, Intel Xeon).", "RPBE, BEEF-vdW and r²SCAN+rVV10 single points on a slab in VASP, 5 runs (80 atoms): 2,099 to 4,199 s each on 16 vCPUs (AMD EPYC, Intel Xeon).", "rev-vdW-DF2 test for spin in VASP, 5 runs (80 atoms): 2,702 to 9,417 s each on 16 vCPUs (AMD EPYC, Intel Xeon).", "rev-vdW-DF2 relaxation of a molecule, and its single points in four functionals, in VASP, 2 runs (2 to 4 atoms): 132 to 213 s each on 16 vCPUs (AMD EPYC)."]}